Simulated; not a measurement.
{"formula": "Zr4Co2In3Sn2", "space_group": "P2/m", "property": "magnetic ground state among collinear orders", "method": {"name": "r²SCAN", "program": "dft", "known_error": "On metals of V to Ni other than oxides and halides in our tests, it told rightly whether a magnet has a net moment or is an antiferromagnet in 82 of 96, made strong magnets' net moments 14% too large on average, and gave moments to 13 of 22 that have no magnetic order. Its competing phases and elements may have used any of our builds. Put on one zero, their energies agreed within 0.13 meV per atom in nine of ten, but about one magnetic run in fifty ended in another state."}, "notes": ["The moments are spins alone, and a site's is that within a sphere whose radius is about 0.4 of its atom's shortest bond.", "The values with spin–orbit coupling rest on a further run, with no atom moved and the spins started along c. All the others leave it out.", "r²SCAN puts the magnetic metals Cr, Fe and Co too low in energy beside many of their compounds, so one that has been made can seem unstable, most of all where that element is among its competing phases.", "Plain r²SCAN's moments in the antiferromagnetic metals that we tested were about right where the measured ones are large, but 1 to 2 μB too high where those are about 2 μB or less. Plain r²SCAN also gives moments, small or large, to many metals that have no magnetic order."], "caution": "Some of these results are doubtful; see the notes after them.", "values": {"magnetic_order": "antiferromagnetic", "kind_of_order_is_decided_in_this_method": true, "net_moment_μB_per_formula_unit": 0.0, "site_moments_μB": {"Co": [1.28, -1.28]}, "with_spin_orbit": {"sizes_of_spin_moments_μB": {"Co": 1.29}}, "without_it_on_the_same_k_points": {"sizes_of_spin_moments_μB": {"Co": 1.3}}, "list_of_orders": [{"order": "the ground state's order (spins opposed in all of the Co–Co pairs at 2.64 Å, all at 6.78 Å and all at 7.00 Å)", "energy_meV_per_magnetic_atom": -54}, {"order": "spins opposed in all of the Co–Co pairs at 2.64 Å, all at 6.78 Å and none at 7.00 Å", "energy_meV_per_magnetic_atom": -48}, {"order": "spins opposed in all of the Co–Co pairs at 2.64 Å, none at 6.78 Å and all at 7.00 Å", "energy_meV_per_magnetic_atom": -45}, {"order": "spins opposed in all of the Co–Co pairs at 2.64 Å, none at 6.78 Å and none at 7.00 Å", "energy_meV_per_magnetic_atom": -39}, {"order": "parallel spins (1.0 μB on Co)", "energy_meV_per_magnetic_atom": 0}]}, "structure": {"cell": {"a": 7.531, "b": 3.284, "c": 9.081, "beta": 93.29}, "sites": [["Zr", "2m", 0.2921, 0, 0.5584], ["Zr", "2m", 0.3162, 0, 0.145], ["Co", "2n", 0.4309, 0.5, 0.3651], ["In", "1b", 0, 0.5, 0], ["In", "2n", 0.0502, 0.5, 0.3306], ["Sn", "2n", 0.3409, 0.5, 0.8507]], "relaxed_in": "r²SCAN", "starting_structure": "a calculated one, made by putting other elements into a structure from the Materials Project or the Crystallography Open Database and relaxing it with the learned potential PET-OMat"}, "ground_state": {"method": "r²SCAN", "program": "dft", "energy_above_hull_meV_per_atom": 55}, "notes_on_the_results": {"notes": ["By their coarse meshes of k-points, the list's energies can be several meV off.", "Spins are opposed in all of the Co–Co pairs at 2.61 Å and in none at 3.28 Å. The spins form alternating (001) layers, 2.5 to 6.6 Å apart.", "This is the lowest state found from 17 collinear starts. The list's distances and energies, per Co, are from rougher runs with fewer k-points, on the structure relaxed from parallel spins. With the two compared states relaxed and with the full k-points, this state lies 58 meV per Co below parallel spins. The list leaves out further states, from −7.0 up."]}}